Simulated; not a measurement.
{"material": "amorphous Ga₀.₆Si₀.₄O₁.₇ on 4H-SiC", "family": "amorphous insulators on GaN and silicon carbide", "design": {"channel": "4H-SiC", "host": "Ga", "guest": "Si", "share": 0.4, "nitrogen": 0}, "what": "one cell of amorphous Ga₀.₆Si₀.₄O₁.₇", "formula": "Ga26O73Si17", "method": "Quenched from the melt with the learned potential PET-MAD, which also gave the vibrations, and relaxed with its cell in r²SCAN (our DFT code). The gap with vibrations is from one snapshot, so its difference from the gap at rest is noisy. A gap is at Γ. It passes over one filled level for every 20 anions, and up to as many empty ones that are spread over fewer than ten atoms. The optical permittivity is from r²SCAN in VASP.", "check_against_measurements": {"summary": "Barriers for holes were compared with 18 photoemission values from three groups, mostly of simple oxides on GaN. A change of insulator within one group's values was 0.63 eV off, against 1.03 eV for predicting no change, but among the metal oxides alone it was hardly better than predicting no change. Barriers for electrons failed the same check (1.6 eV off, no better than no change), and oxynitrides, the interface's own dipole and the other properties are unchecked.", "properties": {"barrier for holes": {"bar": "missed, with an error in a change of 0.63 eV, where 0.5 was allowed and predicting no change gives 1.03", "least_change_taken_as_resolved": "0.65 eV"}}, "failed": {"barrier for electrons": "an error in a change of 1.63 eV, against a bar of 0.50 and 1.60 for predicting no change"}}, "known_limit": "Against 12 measured cases on GaN and SiC, ten of this method's conduction edges were within about 0.8 eV, as often high as low. MgO's was about 3 eV too low, and that of an oxide of Al and Ti 1.5 eV too high. So a change in the barrier for electrons between insulators was no better than predicting none.", "caveats": ["By our own rule, a cell is partly crystallised if its cations' strongest Bragg peak is over half a perfect crystal's. Glassy ones have 0.15 to 0.4 of it, and some lie between.", "The hybrid's gaps of these glasses can miss those of real films by about 2 eV either way. Silica's is 9.9 eV against a measured 8.9 (Afanas'ev and Stesmans, 2000), and MgO's barriers on GaN are 2.3 eV for holes and 0.1 for electrons, against a measured 1.2 and 2.8 (Supardan and colleagues, 2019)."], "quench_ps": 14.1, "partly_crystallised": false, "density_g_cm3": 3.498, "optical_permittivity_zz": 2.611, "gap_ev": {"r2scan": 3.168, "hse06": 4.359, "dielectric_dependent_pbe0": 6.491, "dielectric_dependent_pbe0_with_vibrations": 6.245}, "cations": {"Ga": {"anions_around": 4.192, "median_bond_angstrom": 1.87}, "Si": {"anions_around": 4.0, "median_bond_angstrom": 1.622}}, "largest_force_left_ev_angstrom": 0.037, "structure_from_learned_potential": {"lattice_angstrom": [[11.837, 0.0, 0.0], [0.0, 11.837, 0.0], [0.0, 0.0, 11.837]], "sites_fractional": [["O", 0.1329, 0.1283, 0.0732], ["O", 0.3003, 0.6685, 0.568], ["O", 0.4295, 0.8557, 0.0428], ["O", 0.3433, 0.8923, 0.2753], ["O", 0.099, 0.0702, 0.4281], ["O", 0.4768, 0.0084, 0.8076], ["O", 0.8935, 0.8887, 0.7877], ["Si", 0.1903, 0.615, 0.8671], ["O", 0.0992, 0.8502, 0.6754], ["O", 0.6222, 0.6378, 0.3091], ["O", 0.7126, 0.6969, 0.7246], ["O", 0.5662, 0.6486, 0.5403], ["O", 0.0778, 0.4167, 0.1259], ["O", 0.5439, 0.8169, 0.6847], ["Ga", 0.2641, 0.2111, 0.1276], ["O", 0.925, 0.2303, 0.1372], ["Si", 0.5804, 0.6889, 0.6779], ["Ga", 0.451, 0.932, 0.6682], ["O", 0.7928, 0.0048, 0.5079], ["O", 0.7757, 0.6679, 0.1443], ["O", 0.1267, 0.0925, 0.8403], ["Si", 0.2102, 0.3099, 0.3655], ["Si", 0.2001, 0.4496, 0.079], ["Ga", 0.9855, 0.3538, 0.2293], ["Si", 0.601, 0.1452, 0.2491], ["O", 0.6691, 0.3956, 0.3702], ["Ga", 0.2961, 0.7994, 0.963], ["O", 0.82, 0.9053, 0.0777], ["O", 0.6095, 0.8878, 0.1455], ["Ga", 0.0247, 0.4964, 0.7331], ["Ga", 0.8689, 0.3519, 0.8822], ["Ga", 0.1804, 0.9768, 0.738], ["O", 0.5566, 0.6787, 0.0964], ["O", 0.8629, 0.4272, 0.2787], ["Si", 0.8153, 0.8948, 0.4303], ["O", 0.7393, 0.793, 0.4749], ["Ga", 0.0083, 0.186, 0.0109], ["O", 0.1379, 0.7096, 0.2758], ["O", 0.2368, 0.9214, 0.89], ["O", 0.5094, 0.4086, 0.9441], ["Si", 0.7338, 0.9418, 0.1728], ["O", 0.9468, 0.8629, 0.428], ["Ga", 0.0656, 0.2089, 0.7471], ["O", 0.6, 0.2732, 0.1961], ["O", 0.6963, 0.5131, 0.8793], ["Ga", 0.8147, 0.5968, 0.8141], ["O", 0.6219, 0.1888, 0.7997], ["O", 0.3187, 0.0484, 0.4614], ["O", 0.313, 0.6785, 0.8767], ["Si", 0.5928, 0.0603, 0.7637], ["Ga", 0.2855, 0.736, 0.2494], ["Ga", 0.7935, 0.1821, 0.0683], ["Ga", 0.8778, 0.2745, 0.6171], ["O", 0.0063, 0.7401, 0.0894], ["O", 0.283, 0.5215, 0.1709], ["O", 0.376, 0.636, 0.3323], ["O", 0.5745, 0.3814, 0.6941], ["Si", 0.6641, 0.2844, 0.7095], ["O", 0.7102, 0.9908, 0.7941], ["O", 0.169, 0.5373, 0.7563], ["Ga", 0.2184, 0.7909, 0.5925], ["Ga", 0.0699, 0.9306, 0.3748], ["O", 0.4321, 0.8525, 0.4724], ["O", 0.8754, 0.1064, 0.9525], ["O", 0.3016, 0.9126, 0.6591], ["O", 0.1697, 0.1084, 0.6394], ["Ga", 0.672, 0.0937, 0.5141], ["Ga", 0.8622, 0.7559, 0.0542], ["O", 0.8651, 0.3279, 0.4773], ["O", 0.4915, 0.0738, 0.2262], ["O", 0.5656, 0.0463, 0.6235], ["O", 0.791, 0.3316, 0.747], ["O", 0.7708, 0.9267, 0.3002], ["Si", 0.3298, 0.9213, 0.4143], ["O", 0.2814, 0.2365, 0.2735], ["Ga", 0.4242, 0.6934, 0.4846], ["O", 0.4677, 0.4375, 0.2775], ["Si", 0.2011, 0.1167, 0.5032], ["O", 0.0981, 0.7168, 0.8732], ["O", 0.0778, 0.916, 0.2213], ["Si", 0.8045, 0.4229, 0.4019], ["O", 0.6236, 0.8172, 0.9269], ["O", 0.1818, 0.5346, 0.9766], ["O", 0.2293, 0.2487, 0.4868], ["Si", 0.5616, 0.8058, 0.043], ["O", 0.27, 0.4353, 0.3773], ["Si", 0.3481, 0.5014, 0.2893], ["O", 0.0786, 0.3147, 0.3416], ["O", 0.9265, 0.1416, 0.7018], ["Ga", 0.2146, 0.0497, 0.9669], ["O", 0.6455, 0.4823, 0.1541], ["Ga", 0.6998, 0.6523, 0.4424], ["O", 0.9388, 0.6328, 0.7052], ["O", 0.7116, 0.2191, 0.5981], ["O", 0.6346, 0.145, 0.3769], ["O", 0.5029, 0.6061, 0.7487], ["O", 0.8371, 0.7232, 0.9053], ["Ga", 0.7404, 0.8272, 0.8238], ["Ga", 0.9971, 0.7672, 0.7689], ["Si", 0.6546, 0.6261, 0.1796], ["Ga", 0.409, 0.9736, 0.151], ["O", 0.2275, 0.7893, 0.1053], ["Ga", 0.647, 0.4257, 0.0016], ["O", 0.7597, 0.3148, 0.9928], ["O", 0.0178, 0.3453, 0.6728], ["Si", 0.0963, 0.7904, 0.1719], ["O", 0.3354, 0.0807, 0.0635], ["O", 0.2074, 0.8589, 0.4428], ["O", 0.9254, 0.4907, 0.8599], ["Si", 0.5952, 0.397, 0.2585], ["Ga", 0.8632, 0.0412, 0.8047], ["O", 0.7056, 0.087, 0.1606], ["O", 0.7981, 0.5411, 0.4698], ["Ga", 0.5443, 0.4776, 0.8124], ["O", 0.0089, 0.2798, 0.8892], ["O", 0.2678, 0.3361, 0.0426]]}, "structure_after_r2scan": {"lattice_angstrom": [[11.969, 0.007, 0.01], [0.007, 11.785, -0.213], [0.01, -0.213, 11.641]], "sites_fractional": [["O", 0.1261, 0.1287, 0.0793], ["O", 0.3057, 0.67, 0.5644], ["O", 0.4316, 0.8529, 0.0414], ["O", 0.3458, 0.8936, 0.2755], ["O", 0.1021, 0.0762, 0.4266], ["O", 0.4784, 0.0136, 0.8087], ["O", 0.8929, 0.886, 0.7837], ["Si", 0.1855, 0.6108, 0.8638], ["O", 0.0995, 0.8455, 0.6745], ["O", 0.6238, 0.6443, 0.3114], ["O", 0.7102, 0.6954, 0.7229], ["O", 0.5667, 0.6501, 0.5394], ["O", 0.0795, 0.4143, 0.1261], ["O", 0.5387, 0.8168, 0.6887], ["Ga", 0.2585, 0.2118, 0.1293], ["O", 0.9231, 0.234, 0.1419], ["Si", 0.5783, 0.6893, 0.6808], ["Ga", 0.4497, 0.9335, 0.6669], ["O", 0.7979, 0.0103, 0.5096], ["O", 0.7743, 0.666, 0.1409], ["O", 0.1152, 0.0841, 0.8447], ["Si", 0.2097, 0.3193, 0.3726], ["Si", 0.1996, 0.4463, 0.0755], ["Ga", 0.9864, 0.3607, 0.234], ["Si", 0.6017, 0.1456, 0.2453], ["O", 0.669, 0.4, 0.3716], ["Ga", 0.2994, 0.7958, 0.9592], ["O", 0.8237, 0.9032, 0.0755], ["O", 0.6137, 0.8869, 0.1473], ["Ga", 0.02, 0.4917, 0.7292], ["Ga", 0.8712, 0.3523, 0.8844], ["Ga", 0.1777, 0.9745, 0.739], ["O", 0.5575, 0.6778, 0.0953], ["O", 0.8629, 0.4346, 0.2811], ["Si", 0.8209, 0.8972, 0.4308], ["O", 0.7462, 0.7971, 0.478], ["Ga", 0.0057, 0.1865, 0.0124], ["O", 0.144, 0.7068, 0.2768], ["O", 0.2369, 0.9168, 0.89], ["O", 0.5101, 0.4099, 0.9442], ["Si", 0.7371, 0.9415, 0.1719], ["O", 0.951, 0.8658, 0.4256], ["Ga", 0.0626, 0.204, 0.7457], ["O", 0.6045, 0.2733, 0.1937], ["O", 0.6945, 0.5152, 0.8793], ["Ga", 0.8124, 0.5941, 0.8111], ["O", 0.6253, 0.1905, 0.8004], ["O", 0.3185, 0.0551, 0.4641], ["O", 0.3079, 0.6725, 0.8689], ["Si", 0.5945, 0.0605, 0.7638], ["Ga", 0.2888, 0.7361, 0.2477], ["Ga", 0.7935, 0.1852, 0.0707], ["Ga", 0.8752, 0.2689, 0.6139], ["O", 0.0058, 0.7279, 0.0949], ["O", 0.2849, 0.5158, 0.1697], ["O", 0.3802, 0.6386, 0.3287], ["O", 0.5771, 0.3808, 0.6918], ["Si", 0.6659, 0.2848, 0.7101], ["O", 0.7099, 0.99, 0.7948], ["O", 0.1632, 0.5313, 0.7498], ["Ga", 0.2198, 0.7898, 0.5899], ["Ga", 0.0728, 0.9337, 0.3736], ["O", 0.4318, 0.8587, 0.4762], ["O", 0.8741, 0.1065, 0.9524], ["O", 0.3006, 0.9149, 0.6596], ["O", 0.1689, 0.112, 0.6436], ["Ga", 0.6716, 0.0901, 0.5114], ["Ga", 0.8655, 0.7518, 0.0555], ["O", 0.8617, 0.3277, 0.4754], ["O", 0.4914, 0.0791, 0.2166], ["O", 0.5675, 0.0432, 0.6213], ["O", 0.7915, 0.3322, 0.7483], ["O", 0.7743, 0.927, 0.3004], ["Si", 0.3298, 0.9256, 0.4168], ["O", 0.2782, 0.2425, 0.2771], ["Ga", 0.4291, 0.6973, 0.4828], ["O", 0.468, 0.4356, 0.2793], ["Si", 0.2016, 0.1244, 0.5058], ["O", 0.0938, 0.7131, 0.8723], ["O", 0.084, 0.9125, 0.2181], ["Si", 0.8032, 0.4259, 0.4051], ["O", 0.6245, 0.8157, 0.9254], ["O", 0.181, 0.5317, 0.9745], ["O", 0.2271, 0.2573, 0.4941], ["Si", 0.5632, 0.8043, 0.0429], ["O", 0.2734, 0.4432, 0.3836], ["Si", 0.3498, 0.5014, 0.2896], ["O", 0.0797, 0.3286, 0.3487], ["O", 0.924, 0.1377, 0.699], ["Ga", 0.2039, 0.043, 0.9723], ["O", 0.644, 0.4832, 0.1553], ["Ga", 0.7021, 0.6561, 0.4465], ["O", 0.9352, 0.6267, 0.7001], ["O", 0.713, 0.2174, 0.5961], ["O", 0.6321, 0.1433, 0.3757], ["O", 0.5016, 0.6072, 0.7509], ["O", 0.8392, 0.7232, 0.9029], ["Ga", 0.7427, 0.8269, 0.8246], ["Ga", 0.9952, 0.7628, 0.7659], ["Si", 0.6545, 0.6277, 0.1794], ["Ga", 0.4055, 0.9748, 0.1493], ["O", 0.2294, 0.7802, 0.102], ["Ga", 0.6481, 0.4249, 0.9991], ["O", 0.7619, 0.3166, 0.9947], ["O", 0.0142, 0.3385, 0.6701], ["Si", 0.1, 0.7827, 0.1713], ["O", 0.3261, 0.0767, 0.0663], ["O", 0.2092, 0.8631, 0.4428], ["O", 0.924, 0.4915, 0.8607], ["Si", 0.5954, 0.399, 0.2588], ["Ga", 0.862, 0.039, 0.8011], ["O", 0.708, 0.086, 0.1596], ["O", 0.7957, 0.5439, 0.4795], ["Ga", 0.5432, 0.4793, 0.8122], ["O", 0.0086, 0.279, 0.8906], ["O", 0.2638, 0.3296, 0.0361]]}, "run_times": ["r²SCAN and HSE06 on the channel's crystal in our DFT code (8 atoms): 8 s on 16 vCPUs (Intel Xeon).", "melt, quench and vibrations of the glass with PET-MAD, 6 runs (116 atoms): 2,761 to 3,453 s each on 4 vCPUs (AMD EPYC).", "r²SCAN relaxation of the glass in our DFT code, 6 runs (116 atoms): 217 to 787 s each on 16 vCPUs (AMD EPYC, Intel Xeon).", "levels of the glass in our DFT code, once with HSE06 and twice with dielectric-dependent PBE0, 6 runs (116 atoms): 516 to 884 s each on 16 vCPUs (AMD EPYC, Intel Xeon).", "melt and quench of the insulator on the channel with PET-MAD, 10 runs (288 atoms): 755 to 1,846 s each on 16 vCPUs (AMD EPYC, Intel Xeon).", "r²SCAN relaxation of the stack in our DFT code, 10 runs (384 atoms): 167 to 517 s each on 16 vCPUs (AMD EPYC, Intel Xeon)."]}